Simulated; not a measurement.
{"formula": "RbFe2Te3", "space_group": "Cmcm", "property": "core-level binding energy in X-ray photoemission", "of": {"line": "Rb 3d5/2"}, "method": {"name": "HSE06 without the valence electrons' spin–orbit coupling, with a core electron taken out of one atom in a supercell of 48 atoms, and the valence electrons relaxed (ΔSCF)", "program": "dft", "known_error": "In our tests without moments, this calculation in HSE06 put 15 measured lines of elements past Ti too low by 0.4 to 2.8 eV, so only differences between one element's crystals should be set against measurements."}, "notes": ["The spins were started in the crystal's antiferromagnetic order.", "Counted from the valence band's top, an energy tells as much of that top as of the atom's charge, and a spectrum that is counted from the Fermi level would lie higher.", "If the valence band's top is mainly of the p states of Te, spin–orbit coupling would raise it, and the energy with it, by tenths of an eV.", "The energies are the calculation's own, with no measured line to set their scale. In the supercell, the DFT code's search for a lower state of the electrons was off. Satellites, vibrations and surfaces are left out.", "The remaining notes are on the crystal's structure and ground state.", "r²SCAN's large moments can open a gap in a chalcogenide or pnictide of Fe, Co or Ni that is really a metal, as FeSe is, though a real gap may also be over twice as wide.", "r²SCAN+rVV10 can choose the wrong magnetic order, or give one to a crystal that really has none."], "values": {"binding_energy_from_the_valence_band_top_eV": 108.59, "counted_from": "the valence band's top"}, "structure": {"cell": {"a": 9.967, "b": 12.558, "c": 6.022}, "sites": [["Rb", "4c", 0, 0.1577, 0.25], ["Fe", "8e", 0.3636, 0, 0], ["Te", "4c", 0, 0.6305, 0.25], ["Te", "8g", 0.2223, 0.881, 0.25]], "relaxed_in": "r²SCAN+rVV10", "starting_structure": "a calculated one from the Materials Project"}, "ground_state": {"method": "r²SCAN+rVV10", "program": "dft", "energy_above_hull_meV_per_atom": 0, "magnetic_order": "antiferromagnetic"}, "notes_on_the_results": {"notes": ["The same calculation in plain r²SCAN gives 110.33 eV. Part of that difference is the core's own, and alike in all of the element's crystals.", "The hole leaves the supercell charged. The DFT code adds 0.14 eV for its periodic images, with the electrons' permittivity of 8.9 to 14.9 that it gives in PBEsol+U.", "The energies include +0.07 eV, by which a finer search of the k-points moves their zero in the ground state's own functional."]}, "run_times": {"this_property": ["HSE06 single point (24 atoms, 18 k-points, spin-polarised): 95 s on 16 vCPUs (AMD EPYC).", "PBEsol+U DFPT permittivity and Born charges with their ground state (24 atoms, 50 k-points, further k-points of its own for the field's response, spin-polarised): 5.2 min on 16 vCPUs (AMD EPYC).", "pydefect, image-charge correction: 3 s on 4 vCPUs (Intel Xeon).", "HSE06 ΔSCF core-level binding energy from a ground state and a core-hole run (48 atoms, 9 k-points, spin-polarised): 2.9 h on 32 vCPUs (Intel Xeon).", "r²SCAN+rVV10 single point (24 atoms, 18 k-points, spin-polarised): 20 s on 16 vCPUs (Intel Xeon).", "r²SCAN single point (24 atoms, 18 k-points, spin-polarised): 17 s on 16 vCPUs (AMD EPYC).", "r²SCAN ΔSCF core-level binding energy from a ground state and a core-hole run (48 atoms, 9 k-points, spin-polarised): 6.0 min on 16 vCPUs (AMD EPYC).", "Together these used 97 vCPU-hours."]}}